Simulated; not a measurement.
{"property": "binding energies and charge levels of a defect pair", "host": "orthorhombic Si₂N₂O", "formula": "Si2N2O", "space_group": "Cmc2_1", "defect": "Al on a site of Si next to B on a site of Si", "symbol": "Al_Si–B_Si", "method": "The defects' values and the gaps are calculated by DFT, and not measured. The main ones are the hybrid HSE06's, with PBE0's and r²SCAN's beside them where those were obtained. The program is the DFT code, a plane-wave PAW code, at 420 eV, with one mean-value k-point in each supercell. In every functional the cell is held at r²SCAN's lattice, and the host's sites and the distances between them are r²SCAN's. At each charge r²SCAN relaxed many starts in the small cell (sites, bonds made or broken, spins and random moves), and the best of those in the main cell. HSE06 then relaxed the best few at the charges that might be stable, with further starts where a carrier might settle on one atom. PBE0, whose gap is wider, relaxed HSE06's lowest states again. Charged cells have Kumagai and Oba's correction (Phys. Rev. B 89, 195205), by our own code, with the static permittivity. Band edges are the perfect crystal's in the same functional, a hybrid's from a coarse mesh plus r²SCAN's change to a fine one, and they aren't shifted to the measured gap. As a check of the size, r²SCAN's lowest structures were relaxed again in the large cell. There is no spin–orbit coupling, dispersion term or vibrational energy. Each run's spin is collinear and fixed. Open shells with no net spin were tried only on dangling bonds in a covalent crystal, or where some moments had turned over by themselves. Holes on separate anions were mostly tried only with parallel spins, so their net spin is undecided.", "known_error": "Against 60 measured levels of pairs, most of them in Si and none a deep one in an oxide, this method's HSE06 missed by 0.09 eV on average and by at most 0.42, so close levels or spins may be in the wrong order, and 14 of the 60 came out metastable or at or beyond a band's edge. Against 18 measured binding energies HSE06 missed by 0.21 eV on average and by at most 0.74, nearly always binding too strongly. Other functionals' values weren't checked against measurements. Levels in wide-gap oxides and nitrides are probably less sure, since they move with the share of exact exchange. The large cell moved about 95% of r²SCAN's levels and bindings by 0.09 eV or less, though it tends to move a layered host's further. Searching 61 defects again, with three times the random moves, found a lower state in HSE06 for 5 of them, by 0.2 to 0.5 eV, and at 7 of 183 stable charges.", "definitions": "The two parts are nearest neighbours of their kinds of site, and an interstitial lies beside its partner or on an atom beside it. A binding energy is the separate parts' energy less the pair's, so it's positive where they attract. At a fixed charge the parts share it in the cheapest way that their counted states allow, which may leave a hole (h⁺) or an electron (e⁻) to the crystal. At a given Fermi level each has its own stable charge, and electrons come and go at that level. A neutral defect is the lowest of its neutral state and its charged ones with their carriers given to the crystal, at the band's edge or self-trapped. Each charge has the lowest sites, shape and spin that were found for it, so a level may join states on unlike sites. Levels are thermodynamic. Stable charges, structures and unlabelled values are HSE06's. A level at or just beyond an edge is of a localised state, and may lie inside the real gap, above all where HSE06's is too narrow. Another functional's values are for the same charges, from its own valence band, and may lie outside its own gap. They're left out where no such state was obtained in it, or its lowest isn't counted. A state isn't counted if a carrier has over 30% of its weight spread on the far half of the atoms, so shallow, hydrogen-like levels are missing, and such a donor or acceptor shows as charged across the gap. Nor is one in which the host breaks down at an extreme charge, by joining its anions with more holes than the parts bring or by further atoms leaving their sites, though most that have a milder charge's shape do count, as do most pairs with v_O at +2. Such states weren't searched in full. A state's energy is its cell's less the perfect cell's, with its electrons exchanged at the valence band's top and no reservoir for its atoms. Its nearest atoms are in Å from its middle. An atom's moment is the spin in its share of the cell, which can be a neighbour's dangling bond's. A small v is a vacancy.", "notes_with_values_in_HSE06_unless_they_name_another_method": [], "band_gap_eV": {"HSE06": 6.61, "PBE0": 7.36, "r2SCAN": 5.61}, "binding_energies": {"at_fixed_charge": [{"reaction": "Al_Si(0) + B_Si(+1) → Al_Si–B_Si(+1)", "binding_eV": {"HSE06": 0.39, "PBE0": 0.39}}, {"reaction": "Al_Si(0) + B_Si(0) → Al_Si–B_Si(0)", "binding_eV": {"HSE06": 0.59, "PBE0": 0.59, "r2SCAN": 0.42, "r2SCAN_in_the_large_cell": 0.41}}, {"reaction": "Al_Si(-1) + B_Si(0) → Al_Si–B_Si(-1)", "binding_eV": {"HSE06": 0.41, "PBE0": 0.41, "r2SCAN": 0.3, "r2SCAN_in_the_large_cell": 0.28}}, {"reaction": "Al_Si(-1) + B_Si(-1) → Al_Si–B_Si(-2)", "binding_eV": {"HSE06": -0.64, "PBE0": -0.64, "r2SCAN": -0.63, "r2SCAN_in_the_large_cell": -0.64}}], "by_fermi_level_in_HSE06": [{"fermi_level": "the valence band's top", "reaction": "Al_Si(+1) + B_Si(+1) + e⁻ → Al_Si–B_Si(+1)", "binding_eV": {"HSE06": 0.33}}, {"fermi_level": "mid-gap", "reaction": "Al_Si(-1) + B_Si(-1) → Al_Si–B_Si(-2)", "binding_eV": {"HSE06": -0.64}}, {"fermi_level": "the conduction band's bottom", "reaction": "Al_Si(-1) + B_Si(-1) → Al_Si–B_Si(-2)", "binding_eV": {"HSE06": -0.64}}], "between_neutral_defects_in_HSE06": {"binding_eV": {"HSE06": 0.59}, "with_their_carriers_in_the_crystal": []}}, "stable_charges_in_HSE06": [1, 0, -1, -2], "charge_transition_levels": [{"transition": "(+1/0)", "above_valence_band_eV": {"HSE06": 0.07, "PBE0": 0.45}, "below_conduction_band_in_HSE06_eV": 6.53}, {"transition": "(0/-1)", "above_valence_band_eV": {"HSE06": 0.96, "PBE0": 1.34, "r2SCAN": 0.47, "r2SCAN_in_the_large_cell": 0.49}, "below_conduction_band_in_HSE06_eV": 5.65}, {"transition": "(-1/-2)", "above_valence_band_eV": {"HSE06": 2.13, "PBE0": 2.52, "r2SCAN": 1.54, "r2SCAN_in_the_large_cell": 1.52}, "below_conduction_band_in_HSE06_eV": 4.47}], "parts_alone": {"Al_Si": {"stable_charges_in_HSE06": [1, 0, -1], "charge_transition_levels": [{"transition": "(+1/0)", "above_valence_band_eV": {"HSE06": 0.05, "PBE0": 0.43}, "below_conduction_band_in_HSE06_eV": 6.55}, {"transition": "(0/-1)", "above_valence_band_eV": {"HSE06": 0.78, "PBE0": 1.16, "r2SCAN": 0.36, "r2SCAN_in_the_large_cell": 0.36}, "below_conduction_band_in_HSE06_eV": 5.83}]}, "B_Si": {"stable_charges_in_HSE06": [1, 0, -1], "charge_transition_levels": [{"transition": "(+1/0)", "above_valence_band_eV": {"HSE06": 0.27, "PBE0": 0.65, "r2SCAN": -0.18, "r2SCAN_in_the_large_cell": -0.19}, "below_conduction_band_in_HSE06_eV": 6.33}, {"transition": "(0/-1)", "above_valence_band_eV": {"HSE06": 1.09, "PBE0": 1.47, "r2SCAN": 0.6, "r2SCAN_in_the_large_cell": 0.6}, "below_conduction_band_in_HSE06_eV": 5.52}]}}, "states": [{"method": "HSE06", "charge": 2, "stable_for_fermi_levels_eV": null, "net_spin_μB": 4, "structure": "One Al lies on a 4-fold site of Si, with 1 O at 1.67 Å and 3 N at 1.79 to 1.91 Å. One B lies on a 4-fold site of Si, with 1 O at 1.41 Å and 3 N at 1.56 to 1.63 Å. Those two atoms are 2.93 Å apart. Its largest moments, in μB, are 0.83 on N, 0.82 on N, 0.81 on N, 0.77 on N and 0.10 on O.", "energy_eV": {"HSE06": 584.572}, "of_which_Kumagai_Oba_correction_eV": 0.829}, {"method": "HSE06", "charge": 1, "stable_for_fermi_levels_eV": [0.0, 0.07], "net_spin_μB": 3, "structure": "One Al lies on a 4-fold site of Si, with 1 O at 1.67 Å and 3 N at 1.79 to 1.90 Å. One B lies on a 4-fold site of Si, with 1 O at 1.43 Å and 3 N at 1.54 to 1.66 Å. Those two atoms are 2.97 Å apart. Its largest moments, in μB, are 0.83 on N, 0.78 on N, 0.76 on N and 0.11 on N.", "energy_eV": {"HSE06": 584.039}, "of_which_Kumagai_Oba_correction_eV": 0.177, "nearest_atoms": ["Al -0.04 -0.89 -1.19", "B 0.04 0.89 1.19", "O -1.39 1.01 1.30", "N 0.86 1.98 1.88", "N 0.42 0.75 -0.35", "N 0.49 -0.55 1.88", "O -1.66 -1.25 -1.08", "N 1.08 -2.10 -0.48", "N 0.48 -0.64 -3.00"], "next_state_found": {"method": "HSE06", "higher_by_eV": {"HSE06": 0.07}, "net_spin_μB": 3, "structure": "One B lies on a 4-fold site of Si, with 1 O at 1.43 Å and 3 N at 1.53 to 1.66 Å. One Al lies on a 4-fold site of Si, with 1 O at 1.68 Å and 3 N at 1.79 to 1.91 Å. Those two atoms are 3.13 Å apart. Its largest moments, in μB, are 0.81 on N, 0.80 on N and 0.80 on N."}}, {"method": "HSE06", "charge": 0, "stable_for_fermi_levels_eV": [0.07, 0.96], "net_spin_μB": 2, "structure": "One B lies on a 4-fold site of Si, with 1 O at 1.44 Å and 3 N at 1.54 to 1.66 Å. One Al lies on a 4-fold site of Si, with 1 O at 1.70 Å and 3 N at 1.81 to 1.93 Å. Those two atoms are 3.17 Å apart. Its largest moments, in μB, are 0.82 on N and 0.80 on N.", "energy_eV": {"HSE06": 584.113}, "of_which_Kumagai_Oba_correction_eV": 0, "nearest_atoms": ["B -0.65 -1.44 0.04", "Al 0.65 1.44 -0.04", "O -2.04 -1.10 0.11", "N -0.25 -2.77 0.70", "N 0.15 -0.26 0.73", "N -0.22 -1.52 -1.56", "O 2.29 1.69 0.30", "N -0.40 2.68 0.77", "N 0.23 1.25 -1.79"], "next_state_found": {"method": "HSE06", "higher_by_eV": {"HSE06": 0.05}, "net_spin_μB": 2, "structure": "One Al lies on a 4-fold site of Si, with 1 O at 1.69 Å and 3 N at 1.82 to 1.93 Å. One B lies on a 4-fold site of Si, with 1 O at 1.43 Å and 3 N at 1.54 to 1.66 Å. Those two atoms are 3.03 Å apart. Its largest moments, in μB, are 0.83 on N, 0.79 on N and 0.10 on N."}}, {"method": "HSE06", "charge": -1, "stable_for_fermi_levels_eV": [0.96, 2.13], "net_spin_μB": 1, "structure": "One B lies on a 4-fold site of Si, with 1 O at 1.46 Å and 3 N at 1.57 to 1.62 Å. One Al lies on a 4-fold site of Si, with 1 O at 1.71 Å and 3 N at 1.80 to 1.90 Å. Those two atoms are 3.03 Å apart. Its largest moments, in μB, are 0.83 on N.", "energy_eV": {"HSE06": 585.074}, "of_which_Kumagai_Oba_correction_eV": 0.316, "nearest_atoms": ["B 0.66 -0.55 -1.25", "Al -0.66 0.55 1.25", "O 2.06 -0.23 -1.00", "N 0.29 -0.63 -2.77", "N 0.25 -1.87 -0.48", "N -0.14 0.69 -0.57", "O -2.32 0.18 1.40", "N 0.40 -0.67 2.04", "N -0.29 2.19 2.00"], "next_state_found": {"method": "HSE06", "higher_by_eV": {"HSE06": 0.05}, "net_spin_μB": 1, "structure": "One B lies on a 4-fold site of Si, with 1 O at 1.47 Å and 3 N at 1.58 to 1.61 Å. One Al lies on a 4-fold site of Si, with 1 O at 1.69 Å and 3 N at 1.81 to 1.92 Å. Those two atoms are 3.01 Å apart. Its largest moments, in μB, are 0.83 on N."}}, {"method": "HSE06", "charge": -2, "stable_for_fermi_levels_eV": [2.13, 6.61], "net_spin_μB": 0, "structure": "One Al lies on a 4-fold site of Si, with 1 O at 1.69 Å and 3 N at 1.85 to 1.86 Å. One B lies on a 4-fold site of Si, with 1 O at 1.40 Å and 3 N at 1.62 to 1.63 Å. Those two atoms are 2.99 Å apart.", "energy_eV": {"HSE06": 587.206}, "of_which_Kumagai_Oba_correction_eV": 1.163, "nearest_atoms": ["Al -1.49 0.02 -0.02", "B 1.49 -0.02 0.02", "O 0.15 0.30 0.25", "N 1.84 -0.17 -1.56", "N 1.86 -1.43 0.72", "N 2.43 1.13 0.69", "N -2.03 -0.15 -1.78", "N -2.60 1.28 0.78", "N -2.05 -1.58 0.77"], "next_state_found": {"method": "HSE06", "higher_by_eV": {"HSE06": 0.14}, "net_spin_μB": 0, "structure": "One B lies on a 4-fold site of Si, with 1 O at 1.49 Å and 3 N at 1.53 to 1.63 Å. One Al lies on a 4-fold site of Si, with 1 O at 1.73 Å and 3 N at 1.81 to 1.86 Å. Those two atoms are 2.89 Å apart."}}, {"method": "HSE06", "charge": -3, "stable_for_fermi_levels_eV": null, "net_spin_μB": 1, "structure": "One Al lies on a 4-fold site of Si, with 1 O at 1.69 Å and 3 N at 1.85 to 1.87 Å. One B lies on a 4-fold site of Si, with 1 O at 1.40 Å and 3 N at 1.60 to 1.64 Å. Those two atoms are 2.99 Å apart. Its largest moments, in μB, are 0.26 on Si and 0.22 on Si.", "energy_eV": {"HSE06": 595.179}, "of_which_Kumagai_Oba_correction_eV": 2.406}], "search": {"charges_tried": [-4, -3, -2, -1, 0, 1, 2], "r2SCAN_relaxations_in_the_small_cell": 419, "r2SCAN_relaxations_in_the_main_cell": 46, "HSE06_relaxations": 33}, "host_crystal": {"lattice": "relaxed in r²SCAN", "primitive_cell_Å": ["0.0000 0.0000 4.8561", "4.4422 2.7507 0.0000", "-4.4422 2.7507 0.0000"], "atoms_Å": ["Si -2.8714 3.5795 4.8557", "Si 2.8714 1.9219 2.4276", "Si 2.8714 3.5795 4.8557", "Si -2.8714 1.9219 2.4276", "O 0.0000 1.1598 0.2482", "O 0.0000 4.3416 2.6763", "N -2.5025 3.4336 3.1812", "N 2.5025 2.0679 0.7531", "N 2.5025 3.4336 3.1812", "N -2.5025 2.0679 0.7531"], "static_permittivity_in_r2SCAN_xx_yy_zz": [5.3, 6.1, 6.4], "supercells": {"small": {"atoms": 80, "nearest_image_Å": 10.4}, "main": {"atoms": 160, "nearest_image_Å": 13.5, "matrix": [[-2, 2, 1], [-2, -2, -1], [0, -2, 1]], "k_point": [0.23, 0.27, -0.25]}, "large": {"atoms": 320, "nearest_image_Å": 17.2}}}, "run_times": ["search of many r²SCAN relaxations, four at a time, in the small cell, 9 runs (80 atoms): 507 to 2,355 s each on 16 vCPUs (AMD EPYC, Intel Xeon).", "r²SCAN relaxation, in the main cell, 47 runs: 28 to 200 s each on 8 vCPUs (AMD EPYC, Intel Xeon).", "HSE06 band edges, in the primitive cell (10 atoms): 25 s on 32 vCPUs (AMD EPYC).", "r²SCAN band edges, in the primitive cell, 2 runs (10 atoms): 5 to 22 s each on 32 vCPUs (AMD EPYC).", "HSE06 relaxation, in the main cell, 34 runs: 5 to 20 s each on one H100.", "r²SCAN relaxation, in the large cell, 5 runs: 4 to 9 s each on one H100.", "PBE0 relaxation, in the main cell, 5 runs: 5 to 9 s each on one H100.", "PBE0 band edges, in the primitive cell (10 atoms): 18 s on 32 vCPUs (AMD EPYC)."]}